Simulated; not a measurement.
{"material": "amorphous SiO₂/largely crystalline HfO₂ with an oxide layer of 75% Sr and 25% Sc", "family": "dipole layers between amorphous silica and largely crystalline hafnia", "design": {"dopant": "Sc", "codopant": "Sr", "share": 75}, "added_cations_1e14_per_cm2": {"Sc": 1.81, "Sr": 5.44}, "method": "Learned potentials made this structure. NEP89 quenched the two films, and PET-MAD relaxed them, and then, with every mass set to 25 u, melted the middle of the stack at 5000 K, held it at 3200 K for 4.5 ps, cooled it to 1400 K in 9 ps and then to 100 K, and relaxed it. r²SCAN at 500 eV (PAW, Γ point, dipole correction) then relaxed it for up to 12 steps, towards 0.12 eV/Å. Atoms tagged 0 stayed where the potentials put them, and those tagged 2 moved as one body. The undoped stacks' and crystalline oxides' values were calculated beforehand in the DFT code, with the same PAW files. A threshold shift is the vacuum step of a blank, which is the same stack with a layer of HfO₂, less this stack's.", "check_against_measurements": "This method missed its check: for six elements, differences between mean shifts were 0.32 V off, where 0.25 was allowed and predicting no change gives 0.44. That supports a large change's direction, and not its size. The other quantities are unchecked. Measured with Sc alone, in other stacks: −0.05 V for a whole film of its oxide, with fixed charge taken out (Adachi et al., ECS Transactions 11(4), 157, 2007). Measured with Sr alone, in other stacks: the most negative of five caps of unknown dose (Kirsch et al., Applied Physics Letters, 2008), whose shifts were 0.25 to 0.6 V in size (Sivasubramani et al., VLSI Symposium 2007).", "limits": "There is no silicon channel, gate metal or fixed charge, and the layer was put at the interface by hand. The potentials have no explicit long-range electrostatics. PET-MAD's energies favour large dipoles more than r²SCAN's do, so it probably exaggerates differences between layers. The slab's free faces can set its gap. The melt's height is fixed by an assumed volume for each oxide, which the added thickness mostly repeats.", "note": "This is one small glass. Its step scatters from glass to glass by 0.6 to 1.2 V, depending on the layer, so only the mean of many is a prediction. A state's shares are as the DFT code divides it among the atoms, and another division would give other shares.", "zero_of_the_shifts": "The blank only adds HfO₂ to HfO₂, which should shift nothing, yet its vacuum step lies 0.26 ± 0.05 V from that of the stack with no layer, for an unknown cause. So the zero of these shifts is unsure by about that much, and those from the blank were mostly more negative than the measured ones.", "threshold_shift_of_all_cells_V": {"mean": -0.955, "standard_error": 0.077, "cells": 127, "mean_from_the_stack_with_no_layer": -0.691}, "r2SCAN": {"vacuum_step_hafnia_less_silica_eV": 0.779, "slab_gap_eV": 2.565, "highest_filled_state_shares": {"O": 0.96, "Si": 0.0, "Hf": 0.04, "Sr": 0.0, "Sc": 0.0}, "lowest_empty_state_shares": {"O": 0.55, "Si": 0.44, "Hf": 0.0, "Sr": 0.01, "Sc": 0.0}, "threshold_shift_V": -2.009, "largest_force_left_eV_per_angstrom": 0.115, "dopants": {"Sc": {"effective_coordination_number": 3.97, "oxygen_bond_angstrom": 2.024, "share_of_its_oxygens_on_Si": 0.12, "share_of_its_oxygens_on_Hf": 0.88}, "Sr": {"effective_coordination_number": 5.79, "oxygen_bond_angstrom": 2.573, "share_of_its_oxygens_on_Si": 0.46, "share_of_its_oxygens_on_Hf": 0.71}}, "Si_O_Si_bridges": 42, "oxygens_on_one_Si": 11, "O_O_bonds": 0}, "structure_from_the_learned_potentials": {"cell_angstrom": [10.5, 10.5, 29.0], "elements": "O Si O O Si Si O O O O O Si O Si O Si O O Si O O O O Si Si O Si O Si O Si O O O Si Si O O Si O O O Si O Si O Si Si Si O O O Si Si O O O Si O O O O O O O Si O O O O O O O O O Hf Hf O O O O O O O O Hf O O O O O O O Hf O O O O O O Hf Hf O O O O Hf O Hf Hf O O O Hf Hf O O O O Hf O O O Hf O Hf O O O Hf Hf Hf O Hf O Hf O Hf Hf Hf Hf O O Hf O Sr Sr O Sc Sr Sr O O O O O Sr Sr Sc O O", "tags": "10000011001001100010110110111100101010111001000100110000111000100000101021221112222212211222121221111221111112211112122111212222222222111122111111111111111111111", "positions_angstrom": [[8.676, 9.45, 9.643], [5.124, 1.172, 6.224], [5.323, 3.706, 8.562], [8.865, 1.651, 5.927], [7.66, 2.62, 6.446], [10.136, 1.412, 6.897], [5.943, 9.697, 11.599], [3.893, 0.443, 10.378], [8.237, 4.099, 6.193], [4.528, 6.225, 8.568], [10.192, 9.093, 11.851], [8.641, 9.618, 8.054], [7.549, 8.554, 5.202], [0.823, 7.247, 16.46], [4.999, 1.404, 12.644], [0.167, 6.698, 8.588], [8.772, 8.165, 7.352], [3.753, 8.69, 9.029], [2.961, 10.038, 9.424], [9.89, 0.076, 7.775], [10.279, 3.143, 12.733], [10.015, 7.226, 15.486], [0.75, 8.021, 7.792], [9.275, 8.416, 10.73], [1.205, 9.74, 11.884], [2.434, 0.303, 8.088], [6.401, 8.13, 11.261], [7.99, 7.889, 11.539], [2.178, 4.248, 11.145], [3.34, 4.352, 10.006], [5.025, 7.752, 8.613], [9.002, 6.321, 5.384], [6.15, 1.653, 10.249], [10.246, 2.674, 7.926], [8.785, 2.659, 12.107], [6.013, 2.256, 8.759], [0.946, 0.802, 12.307], [3.163, 4.462, 7.165], [10.262, 2.863, 9.506], [8.244, 1.382, 12.803], [5.672, 6.963, 12.073], [3.552, 1.296, 5.844], [1.809, 5.321, 6.862], [3.204, 0.169, 15.546], [9.44, 5.14, 6.412], [1.423, 5.681, 8.415], [2.34, 0.419, 6.478], [1.132, 2.223, 13.081], [8.935, 7.883, 5.743], [7.305, 10.165, 7.329], [1.671, 9.671, 10.322], [3.422, 2.747, 18.481], [4.047, 4.688, 8.557], [1.264, 8.144, 6.243], [5.156, 1.198, 7.862], [0.493, 4.634, 6.142], [6.216, 7.959, 9.655], [5.247, 0.687, 11.24], [9.142, 2.329, 10.44], [9.471, 5.82, 7.889], [0.996, 1.225, 6.072], [10.416, 8.448, 5.339], [1.335, 2.028, 14.634], [2.024, 6.709, 5.996], [6.22, 2.295, 5.734], [6.49, 9.203, 6.281], [7.465, 2.416, 8.05], [5.609, 8.139, 7.137], [10.114, 7.188, 10.023], [2.268, 9.375, 5.956], [0.965, 3.596, 10.141], [5.518, 10.246, 5.547], [4.432, 5.023, 23.748], [0.68, 6.353, 17.806], [6.916, 10.272, 21.98], [8.391, 3.272, 23.367], [6.685, 6.081, 18.252], [7.925, 6.222, 13.884], [5.942, 8.196, 14.943], [1.666, 3.269, 21.981], [4.434, 8.521, 23.744], [6.913, 3.273, 21.984], [9.638, 3.281, 21.78], [4.434, 1.522, 23.745], [5.434, 1.52, 20.12], [5.801, 5.023, 22.275], [4.391, 10.274, 21.788], [6.771, 1.27, 16.253], [1.031, 3.412, 17.808], [1.666, 6.769, 21.983], [1.992, 1.517, 23.795], [9.686, 1.524, 23.733], [4.667, 6.654, 17.944], [0.553, 5.019, 22.266], [1.133, 8.76, 17.046], [7.246, 8.523, 23.796], [1.991, 5.017, 23.796], [5.598, 9.999, 17.989], [5.437, 8.391, 20.175], [6.397, 3.575, 14.36], [2.627, 1.605, 16.61], [0.556, 8.518, 22.264], [4.388, 6.774, 21.789], [2.92, 8.593, 19.452], [8.91, 0.361, 18.374], [8.85, 3.086, 16.725], [7.673, 7.472, 15.536], [0.842, 1.522, 19.901], [6.573, 5.13, 13.009], [0.556, 1.518, 22.263], [7.247, 1.521, 23.794], [7.16, 5.568, 16.389], [0.546, 4.945, 20.19], [1.205, 9.922, 18.76], [4.923, 3.427, 19.584], [1.992, 8.52, 23.795], [3.191, 4.93, 19.676], [6.915, 6.772, 21.985], [1.669, 10.27, 21.978], [10.162, 6.604, 19.565], [6.062, 3.882, 18.0], [8.359, 9.487, 15.551], [9.685, 5.024, 23.74], [1.734, 3.365, 19.598], [9.686, 8.52, 23.736], [8.392, 6.77, 23.368], [4.386, 3.277, 21.79], [9.639, 6.773, 21.779], [7.244, 5.022, 23.798], [3.137, 3.268, 23.374], [8.392, 10.27, 23.365], [5.803, 1.521, 22.273], [9.642, 10.273, 21.779], [3.138, 10.268, 23.371], [0.299, 8.507, 19.98], [7.004, 3.272, 16.303], [2.99, 0.259, 18.336], [3.964, 6.901, 19.798], [3.138, 6.768, 23.374], [5.804, 8.522, 22.273], [7.488, 10.121, 17.303], [5.717, 5.282, 20.125], [8.395, 6.025, 19.196], [4.532, 10.165, 19.596], [0.76, 0.794, 17.128], [2.974, 4.963, 17.009], [10.244, 5.686, 13.544], [2.022, 8.957, 12.979], [9.946, 2.052, 17.958], [4.054, 8.706, 16.514], [6.684, 0.094, 14.062], [2.383, 3.039, 12.3], [3.718, 3.094, 15.659], [7.355, 7.954, 17.519], [4.556, 4.804, 13.077], [2.127, 6.783, 15.558], [0.401, 10.062, 15.009], [3.409, 6.984, 13.194], [4.39, 3.016, 13.823], [1.72, 5.556, 11.909], [7.931, 4.045, 11.995]]}, "structure_after_r2SCAN": {"cell_angstrom": [10.5, 10.5, 29.0], "elements": "O Si O O Si Si O O O O O Si O Si O Si O O Si O O O O Si Si O Si O Si O Si O O O Si Si O O Si O O O Si O Si O Si Si Si O O O Si Si O O O Si O O O O O O O Si O O O O O O O O O Hf Hf O O O O O O O O Hf O O O O O O O Hf O O O O O O Hf Hf O O O O Hf O Hf Hf O O O Hf Hf O O O O Hf O O O Hf O Hf O O O Hf Hf Hf O Hf O Hf O Hf Hf Hf Hf O O Hf O Sr Sr O Sc Sr Sr O O O O O Sr Sr Sc O O", "tags": "10000011001001100010110110111100101010111001000100110000111000100000101021221112222212211222121221111221111112211112122111212222222222111122111111111111111111111", "positions_angstrom": [[8.701, 9.462, 9.641], [5.124, 1.172, 6.224], [5.323, 3.706, 8.562], [8.865, 1.651, 5.927], [7.66, 2.62, 6.446], [10.136, 1.412, 6.897], [5.875, 9.702, 11.565], [3.841, 0.466, 10.333], [8.237, 4.099, 6.193], [4.528, 6.225, 8.568], [10.227, 9.071, 11.865], [8.641, 9.618, 8.054], [7.549, 8.554, 5.202], [0.67, 7.459, 16.114], [4.923, 1.473, 12.525], [0.167, 6.698, 8.588], [8.772, 8.165, 7.352], [3.753, 8.69, 9.029], [2.941, 10.017, 9.408], [9.89, 0.076, 7.775], [10.243, 3.086, 12.672], [9.815, 7.483, 15.204], [0.75, 8.021, 7.792], [9.278, 8.427, 10.746], [1.224, 9.765, 11.795], [2.434, 0.303, 8.088], [6.389, 8.157, 11.24], [7.973, 7.961, 11.55], [2.116, 4.32, 11.078], [3.291, 4.363, 9.957], [5.025, 7.752, 8.613], [9.002, 6.321, 5.384], [6.161, 1.608, 10.214], [10.246, 2.674, 7.926], [8.746, 2.546, 12.091], [6.013, 2.256, 8.759], [0.899, 0.868, 11.925], [3.163, 4.462, 7.165], [10.232, 2.821, 9.519], [8.267, 1.286, 12.879], [5.657, 6.934, 11.949], [3.552, 1.296, 5.844], [1.809, 5.321, 6.862], [4.008, 0.755, 15.318], [9.44, 5.14, 6.412], [1.423, 5.681, 8.415], [2.34, 0.419, 6.478], [1.132, 2.181, 12.855], [8.935, 7.883, 5.743], [7.305, 10.165, 7.329], [1.65, 9.553, 10.238], [3.387, 2.864, 18.12], [4.047, 4.688, 8.557], [1.264, 8.144, 6.243], [5.156, 1.198, 7.862], [0.493, 4.634, 6.142], [6.237, 7.994, 9.62], [5.202, 0.683, 11.192], [9.134, 2.204, 10.426], [9.471, 5.82, 7.889], [0.996, 1.225, 6.072], [10.416, 8.448, 5.339], [1.476, 1.804, 14.336], [2.024, 6.709, 5.996], [6.22, 2.295, 5.734], [6.49, 9.203, 6.281], [7.465, 2.416, 8.05], [5.609, 8.139, 7.137], [10.08, 7.19, 10.006], [2.268, 9.375, 5.956], [0.86, 3.686, 10.117], [5.518, 10.246, 5.547], [4.394, 5.133, 23.404], [0.536, 6.569, 17.461], [6.878, 10.382, 21.637], [8.353, 3.382, 23.024], [6.617, 6.164, 18.024], [7.85, 6.159, 13.712], [5.742, 8.201, 14.698], [1.628, 3.379, 21.638], [4.396, 8.631, 23.401], [6.875, 3.383, 21.641], [9.6, 3.39, 21.436], [4.396, 1.632, 23.401], [5.364, 1.619, 19.777], [5.763, 5.133, 21.931], [4.353, 10.384, 21.444], [7.133, 1.451, 16.37], [0.955, 3.596, 17.538], [1.628, 6.879, 21.64], [1.954, 1.627, 23.451], [9.648, 1.634, 23.39], [4.612, 6.785, 17.614], [0.515, 5.129, 21.923], [1.099, 8.962, 16.598], [7.208, 8.633, 23.452], [1.953, 5.126, 23.453], [5.624, 10.1, 17.717], [5.391, 8.49, 19.83], [6.269, 3.529, 14.249], [2.726, 1.779, 16.318], [0.518, 8.628, 21.921], [4.35, 6.884, 21.446], [2.874, 8.685, 19.106], [9.343, 0.208, 17.997], [9.08, 3.405, 16.132], [7.505, 7.536, 15.272], [0.839, 1.607, 19.516], [6.5, 5.053, 12.851], [0.518, 1.628, 21.92], [7.209, 1.631, 23.451], [7.078, 5.657, 16.141], [0.528, 5.079, 19.844], [0.992, 10.138, 18.418], [4.89, 3.521, 19.256], [1.954, 8.63, 23.452], [3.152, 5.024, 19.346], [6.877, 6.882, 21.642], [1.631, 10.379, 21.635], [10.084, 6.721, 19.269], [6.187, 3.932, 17.788], [8.097, 9.584, 15.359], [9.647, 5.134, 23.397], [1.7, 3.488, 19.309], [9.648, 8.63, 23.392], [8.354, 6.88, 23.025], [4.348, 3.387, 21.446], [9.601, 6.883, 21.436], [7.206, 5.132, 23.454], [3.099, 3.378, 23.03], [8.354, 10.38, 23.022], [5.765, 1.631, 21.93], [9.604, 10.382, 21.436], [3.1, 10.378, 23.027], [0.233, 8.628, 19.613], [7.155, 3.447, 16.075], [2.926, 0.323, 17.947], [3.905, 7.034, 19.481], [3.1, 6.878, 23.03], [5.766, 8.632, 21.929], [7.589, 10.129, 17.224], [5.652, 5.395, 19.795], [8.344, 6.056, 18.922], [4.452, 10.264, 19.265], [0.826, 1.012, 16.676], [2.778, 5.232, 16.795], [10.233, 5.548, 13.697], [2.114, 9.155, 12.933], [9.995, 2.23, 17.453], [3.912, 8.946, 16.28], [6.307, 0.321, 14.211], [2.345, 3.081, 12.16], [3.352, 3.493, 15.386], [7.348, 8.012, 17.293], [4.494, 4.786, 12.859], [1.85, 6.813, 15.16], [-0.123, 10.233, 14.743], [3.386, 7.027, 13.081], [4.228, 3.044, 13.713], [1.654, 5.619, 11.844], [7.839, 3.884, 11.899]]}, "run_times": ["melt and quench of 2 cells with the learned potential PET-MAD, 64 runs (161 atoms): 1,983 to 5,101 s each on 4 vCPUs (AMD EPYC, Intel Xeon).", "r²SCAN relaxation, 127 runs (161 atoms): 94 to 748 s each on 16 vCPUs (AMD EPYC, Intel Xeon).", "HSE06 single point, 4 runs (161 atoms): 388 to 964 s each on 16 vCPUs (AMD EPYC, Intel Xeon)."]}